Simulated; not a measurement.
{"formula": "NaLi2GdBi2", "space_group": "P-3m1", "property": "refractive index and optical absorption", "method": {"name": "r²SCAN by independent particles, moved to HSE06's gap, without excitons, local fields, phonons or spin–orbit coupling", "program": "dft", "known_error": "In our test on PbTe, whose gap spin–orbit coupling nearly closes, this method falsely made it a solar cell of 28% efficiency."}, "notes": ["In a magnet one shift for all transitions is crude, and those within an ion's own shell, which colour many such crystals, are missing. With Bi, spin–orbit coupling could lower the edge by anything from almost nothing to about 1.2 eV, and no value from this spectrum is corrected for that. If p, d or f levels of Bi form a band edge, spin–orbit coupling mixes them, which can brighten a weak or forbidden transition, though not one that parity forbids, and can shrink the spread between polarisations. r²SCAN misplaces the f levels of Gd, so the transitions from or to them are unreliable.", "Spin–orbit coupling, which is left out, may change the gap and this spectrum.", "The remaining notes are on the crystal's structure and ground state.", "Without spin–orbit coupling, the gap in r²SCAN of a compound of Pb, Bi or Po can be far wider than the real one, as it is in PbTe and Bi₂Te₃.", "With spin–orbit coupling a gap in r²SCAN is usually too narrow, so it needn't be nearer the real one than the gap without.", "r²SCAN can choose the wrong magnetic order, or give one to a crystal that really has none."], "caution": "Some of these results are doubtful; see the notes after them.", "structure": {"cell": {"a": 4.735, "c": 7.57}, "sites": [["Na", "1a", 0, 0, 0], ["Li", "2d", "1/3", "2/3", 0.1647], ["Gd", "1b", 0, 0, 0.5], ["Bi", "2d", "1/3", "2/3", 0.74]], "relaxed_in": "r²SCAN", "starting_structure": "a calculated one, made by putting other elements into a structure from the Materials Project or the Crystallography Open Database and relaxing it with the learned potential PET-OMat"}, "values": {"refractive_index_at_long_wavelengths": 3.83, "electronic_permittivity": 14.6, "refractive_index_at_589_nm": 3.68, "refractive_index_at_589_nm_by_polarisation": {"across c": 3.72, "along c": 3.68}, "birefringence_at_long_wavelengths": 0.073, "birefringence_at_589_nm": 0.133, "abbe_number": null, "onset_of_direct_absorption_at_1_per_μm_eV": 0.86, "onset_above_band_gap_eV": 0.62, "onset_of_direct_absorption_at_10_per_μm_eV": 1.29, "direct_absorption_at_589_nm_per_μm": 48, "efficiency_of_an_ideal_solar_cell_0.5_μm_thick_by_direct_absorption_percent": 1.8}, "ground_state": {"method": "r²SCAN", "program": "dft", "energy_above_hull_meV_per_atom": 0, "magnetic_order": "antiferromagnetic"}, "notes_on_the_results": {"notes": ["Spin–orbit coupling takes much of r²SCAN's gap, so this spectrum, which lacks it, may be far from the real one.", "Every transition is moved down by 0.04 eV, which makes the least direct gap 0.38 eV, as in HSE06. The band gap in HSE06 is 0.23 eV, and without phonons nothing is absorbed between the two.", "The transition across r²SCAN's least direct gap is weak: its Kane energy 2|p|²/m is 0.02 eV, as a mean over polarisations (0.00 across c and 0.05 along c). The first transition at that point whose mean Kane energy is 1 eV or more lies 1.01 eV higher.", "Direct absorption that is under 1 per μm, but can still matter in a thick piece, begins at the least direct gap of 0.38 eV.", "Some polarisation reaches 1 per μm at 0.73 eV, and at 0.98 eV all of them do, a spread of 0.26 eV. By axis, it is first reached at 0.82 eV across c and 0.93 eV along c.", "Up to 7 eV, the mean ε₂, smoothed by 0.1 eV, has a peak of 18 at 1.9 eV.", "Light of 589 nm lies above the direct gap, so the index there is the real part of a complex one, which we haven't tested and which can change fast with the wavelength. The mean index doesn't rise from 656 nm to 486, where it is 4.32 and 3.23, so it has no Abbe number.", "Sunlight (AM1.5G) offers 69.0 mA/cm² above the band gap of 0.23 eV, of which a film 500 nm thick on a mirror, with no reflection at its front, absorbs 55.8 by direct transitions. With only the radiative loss of a perfect absorber with that gap, a film's efficiency would be 1.8%.", "The order of its spins splits polarisations that the given structure makes alike, so the spread of the onsets is unsure, and the birefringence may owe something to that order.", "The onsets share the error of HSE06's gap. In our tests on 27 semiconductors to which it gave under 1 eV, HSE06 missed the measured gap by 0.2 eV on average."]}, "run_times": {"this_property": ["HSE06 single point with band energies, 5 runs (12 atoms, 45 k-points, spin-polarised): from 38 s (bands at 8 k-points) to 70 s (bands at 18 k-points) on 16 vCPUs, summing to 4.3 min.", "PBEsol+U single point, 2 runs (12 atoms, 12 k-points, spin-polarised): 9 to 11 s each on 4 vCPUs (Intel Xeon).", "PBEsol+U search for the lowest filling of the orbitals (12 atoms, 12 k-points, spin-polarised, light settings): 9 s on 4 vCPUs (Intel Xeon).", "r²SCAN single point with independent-particle optics (12 atoms, 378 k-points, 142 bands, k·p interpolation between the k-points, spin-polarised): 81 s on 16 vCPUs (AMD EPYC).", "r²SCAN single point with independent-particle optics (12 atoms, 378 k-points, 1 k-point for the optics, 40 empty bands, spin-polarised): 49 s on 16 vCPUs (Intel Xeon).", "Together these used 1.8 vCPU-hours."]}}